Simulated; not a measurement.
{"formula": "Sr2ZnSn3", "space_group": "Pmm2", "property": "plasma frequency and Fermi velocity", "method": {"name": "r²SCAN", "program": "The DFT code and BoltzTraP2 26.3.1", "known_error": "In our tests on 28 metals, its plasma frequencies missed the measured ones by 13% in the median and were mostly too high, most of all in the magnets Fe and FeSn, at 1.7 and 2.6 times the measured."}, "notes": ["BoltzTraP2 interpolated the bands from 512 irreducible k-points. The sums over the Fermi surface are at 300 K, without spin–orbit coupling. The plasma frequency is Drude's, unscreened. All electrons are taken to have one mean free path λ, which isn't calculated. Correlations that make electrons heavier are left out."], "values": {"plasma_frequency_eV": 3.61, "rms_fermi_velocity_1e5_m_per_s": 6.24, "resistivity_times_mean_free_path_1e-16_ohm_m2": 24.7, "lowest_plasma_frequency_eV": 2.79, "highest_plasma_frequency_eV": 4.33, "resistivity_times_mean_free_path_along_best_axis_1e-16_ohm_m2": 17.9, "resistivity_times_mean_free_path_along_worst_axis_1e-16_ohm_m2": 36.2}, "structure": {"cell": {"a": 4.707, "b": 4.8, "c": 8.081}, "sites": [["Sr", "1a", 0, 0, 0], ["Sr", "1c", 0.5, 0, 0.4881], ["Zn", "1b", 0, 0.5, 0.6722], ["Sn", "1b", 0, 0.5, 0.351], ["Sn", "1d", 0.5, 0.5, 0.1564], ["Sn", "1d", 0.5, 0.5, 0.8046]], "relaxed_in": "r²SCAN", "starting_structure": "a calculated one from the Alexandria database"}, "ground_state": {"method": "r²SCAN", "program": "dft", "energy_above_hull_meV_per_atom": 77, "magnetic_order": "none"}, "notes_on_the_results": {"notes": ["The plasma frequency is 4.33 eV along a, 3.54 along c and 2.79 along b, with a root mean square of 3.61. On their own k-mesh, these sums have 0.39 states per eV and atom at the Fermi level.", "The resistivity times λ is 17.9 × 10⁻¹⁶ Ω m² along a, 26.4 along c and 36.2 along b, with a harmonic mean of 24.7."]}, "run_times": {"this_property": ["r²SCAN single point with band energies (6 atoms, 240 k-points, bands at 80 k-points): 38 s on 4 vCPUs (Intel Xeon).", "r²SCAN single point with band energies, 4 runs (6 atoms, 240 k-points): from 11 s (bands at 320 k-points) to 26 s (bands at 512 k-points) on 16 vCPUs, summing to 64 s.", "BoltzTraP2, band interpolation and Boltzmann transport, 3 runs (6 atoms, 4 bands): from 5 s (80 irreducible k-points) to 7 s (512 irreducible k-points) on 4 vCPUs (Intel Xeon), summing to 18 s.", "Together these used 21 vCPU-minutes."]}}